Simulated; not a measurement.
{"formula": "AlSiO3", "space_group": "P-31m", "property": "point defect", "of": {"defect": "Cl on O's site"}, "method": {"name": "DD-RSH-CAM supercell at one k-point, with the atoms held where r²SCAN left them after a search in PBEsol, and corrected for its size", "program": "VASP 6.6.1, with our DFT code for the band gap and the permittivities, and pydefect 0.10.1 for the correction", "known_error": "Seventeen donors' levels were 0.19 eV from measured ones on average, but the six deeper than 0.1 eV were 0.4 off and the worst 1.7."}, "notes": ["Charges from +1 to −1 were calculated, in a supercell of 80 atoms whose images lie 9.9 Å apart. There, at one mean-value k-point, away from Γ, VASP relaxed twelve defect structures with PBEsol, and then, with r²SCAN, the best at each charge that the defect held. A relaxation stops, often at its first step in the second functional, once it is predicted to gain under 4 meV more in the first or 8 meV in the second, and that gain is counted. One that runs out of steps may have up to 50 meV left. The size correction (after Kumagai and Oba) uses a static permittivity of 6.7 to 6.8 by axis.", "Only the nearest neighbours are listed, so longer bonds may be left out.", "In our tests on nine oxides of Zn, Cd or main-group metals, DD-RSH-CAM's gap was always wider than the measured one, by 0.7 eV on average. So this gap may be too wide, and levels may lie nearer one edge or both than is given.", "The remaining notes are on the crystal's structure and ground state.", "The gap in r²SCAN is typically 20 to 30% too narrow, by our tests."], "structure": {"cell": {"a": 4.712, "c": 5.587}, "sites": [["Al", "2c", "1/3", "2/3", 0], ["Si", "2e", 0, 0, 0.292], ["O", "6k", 0.33, 0, 0.1871]], "relaxed_in": "r²SCAN", "starting_structure": "a calculated one from the Alexandria database"}, "values": {"host_band_gap_eV": 8.77, "stable_charges": [1, 0, -1], "transition_levels": [{"charges": "+1/0", "above_valence_band_eV": 5.77, "below_conduction_band_eV": 3.0}, {"charges": "0/-1", "above_valence_band_eV": 6.36, "below_conduction_band_eV": 2.41}]}, "ground_state": {"method": "r²SCAN", "program": "our DFT code", "energy_above_hull_meV_per_atom": 82, "magnetic_order": "none"}, "notes_on_the_results": {"notes": ["VASP then ran DD-RSH-CAM on three of the defect's structures and on the perfect cell, with the atoms held. Those are the states that were stable in r²SCAN or might become so, and the hybrid hasn't tested any other charge. The valence-band top is the perfect cell's highest level, moved by r²SCAN's step from its k-point to the true top, and the gap of 8.8 eV is DD-RSH-CAM's by our DFT code. DD-RSH-CAM's share of exact exchange falls from 100% at short range to 34% at long range, which is the inverse of the crystal's electronic permittivity, and is half way between at 0.3 Å.", "As the Fermi level rises through the gap, the defect's charge goes from +1 to 0, then −1. (+1/0) lies 5.77 eV above the valence-band top and 3.00 eV below the conduction-band bottom. (0/−1) lies 6.36 eV above the valence-band top and 2.41 eV below the conduction-band bottom.", "Counting from the valence-band top, the study from r²SCAN's energies, in HSE06's gap of 6.8 eV, has (+1/0) at 4.45 eV; (0/−1) at 5.00 eV. That puts (+1/0) 2.37 eV and (0/−1) 1.82 eV below HSE06's conduction-band bottom.", "At a charge of +1, it has 1 Si at 2.14 Å and 2 Al at 2.44 Å, where O had 1 Si at 1.66 Å and 2 Al at 1.89 Å, and lies 0.6 Å off the site. At a charge of 0, with one unpaired electron and 51% of the atoms' spin on one Si, it has 2 Al at 2.29 Å, 2 O at 2.72 Å and 1 Si at 2.76 Å, where O had 1 Si at 1.66 Å, 2 Al at 1.89 Å and 2 O at 2.73 Å, and lies 0.6 Å off the site, and one Si atom has moved 1.1 Å away from the defect's site. At a charge of −1, it has 2 Al at 2.27 Å and 2 O at 2.73 Å, where O had 1 Si at 1.66 Å, 2 Al at 1.89 Å and 2 O at 2.73 Å (of which 1 Si is now 3.09 Å away), and lies 0.5 Å off the site, and one Si atom has moved 1.4 Å away from the defect's site."]}, "run_times": {"this_property": ["Our DFT code, r²SCAN DFPT permittivity and Born charges with their ground state (10 atoms, 100 k-points, further k-points of its own for the field's response): 8 s on 4 vCPUs (Intel Xeon Platinum 8488C).", "Our DFT code, RPA@r²SCAN dielectric matrix at one q-point with its ground state (10 atoms, 2×2×2 k-mesh, 964 empty bands, 150 eV screening cutoff): 10 s on 16 vCPUs (AMD EPYC).", "Our DFT code, DD-RSH-CAM single point (10 atoms, 4×4×4 k-mesh): 7 s on 16 vCPUs (AMD EPYC).", "Our DFT code, DD-RSH-CAM's screened stand-in single point with band energies (10 atoms, 4×4×4 k-mesh, bands at 5 k-points): 13 s on 16 vCPUs (AMD EPYC).", "Our DFT code, r²SCAN single point (10 atoms, 100 k-points): 5 s on 4 vCPUs (AMD EPYC).", "Our DFT code, HSE06 single point with band energies (10 atoms, 4×4×4 k-mesh, bands at 5 k-points): 12 s on 16 vCPUs (AMD EPYC).", "Our DFT code, r²SCAN single point with band energies (10 atoms, 6×6×6 k-mesh, bands at 4 k-points): 6 s on 4 vCPUs (AMD EPYC).", "Our DFT code, r²SCAN DFPT Γ-point phonons, permittivity and Born charges with their ground state (10 atoms, 100 k-points, further k-points of its own for the field's response): 13 s on 16 vCPUs (AMD EPYC).", "pydefect, finite-size charge corrections, 13 runs: 2 to 4 s each on 4 vCPUs (AMD EPYC), summing to 39 s.", "Its runs, timed or not, include those on the perfect crystal, and the semilocal search for the defect's structures."]}}